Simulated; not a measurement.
{"formula": "Cs2Ag2PaTe4", "space_group": "C2/m", "property": "refractive index and optical absorption", "method": {"name": "r²SCAN+rVV10 by independent particles, moved to HSE06's gap, without excitons, local fields, phonons or spin–orbit coupling", "program": "dft", "known_error": "We have no test on magnets, and in our tests on 54 other crystals with direct gaps over 1.2 eV, it missed the refractive index measured below the gap by 3% on average."}, "notes": ["In a magnet one shift for all transitions is crude, and those within an ion's own shell, which colour many such crystals, are missing. With Pa, spin–orbit coupling could lower the edge by anything from almost nothing to about 1.2 eV, and no value from this spectrum is corrected for that. If p, d or f levels of Pa and Te form a band edge, spin–orbit coupling mixes them, which can brighten a weak or forbidden transition, though not one that parity forbids, and can shrink the spread between polarisations. r²SCAN+rVV10 misplaces the f levels of Pa, so the transitions from or to them are unreliable.", "Spin–orbit coupling, which is left out, splits a partly filled f shell, and may change the gap and this spectrum markedly.", "The onsets share the error of HSE06's gap. We have no test on such magnets, and in our tests on four magnetic dioxides of actinides HSE06 missed the measured gap by 0.3 eV on average.", "The remaining notes are on the crystal's structure and ground state.", "Few compounds of Pa have been made, so a missing competing phase is likelier than usual.", "A partly filled 5f shell has several states in r²SCAN, and a calculation can end in one that is up to 0.1 eV per atom above the lowest, with another gap and another ranking of the magnetic orders.", "With moments on an open 5f shell, the gap in r²SCAN+rVV10 was typically one to two thirds of HSE06's in our tests, both without spin–orbit coupling, which may narrow them.", "With spin–orbit coupling a gap in r²SCAN+rVV10 is usually too narrow, so it needn't be nearer the real one than the gap without.", "r²SCAN+rVV10 can choose the wrong magnetic order, or give one to a crystal that really has none."], "caution": "Some of these results are doubtful; see the notes after them.", "structure": {"cell": {"a": 16.547, "b": 4.557, "c": 8.921, "beta": 108.77}, "sites": [["Cs", "4i", 0.1352, 0, 0.5688], ["Ag", "4i", 0.3163, 0, 0.0139], ["Pa", "2a", 0, 0, 0], ["Te", "4i", 0.1933, 0, 0.1827], ["Te", "4i", 0.4849, 0, 0.2297]], "relaxed_in": "r²SCAN+rVV10", "starting_structure": "a calculated one from the Alexandria database"}, "values": {"refractive_index_at_long_wavelengths": 2.58, "electronic_permittivity": 6.66, "refractive_index_at_589_nm": 2.94, "refractive_index_at_589_nm_by_polarisation": {"perpendicular to the ab plane": 2.7, "at 3° from b": 2.98, "at 3° from a": 3.12}, "birefringence_at_long_wavelengths": 0.205, "birefringence_at_589_nm": 0.422, "abbe_number": null, "onset_of_direct_absorption_at_1_per_μm_eV": 2.04, "onset_above_band_gap_eV": 0.7, "onset_of_direct_absorption_at_10_per_μm_eV": 2.79, "direct_absorption_at_589_nm_per_μm": 1.4, "efficiency_of_an_ideal_solar_cell_0.5_μm_thick_by_direct_absorption_percent": 17.0}, "ground_state": {"method": "r²SCAN+rVV10", "program": "dft", "energy_above_hull_meV_per_atom": 0, "magnetic_order": "antiferromagnetic"}, "notes_on_the_results": {"notes": ["Every transition is moved up by 0.55 eV, which makes the least direct gap 1.34 eV, as in HSE06. That is also its band gap.", "The transition across r²SCAN+rVV10's least direct gap is weak: its Kane energy 2|p|²/m is 0.02 eV, as a mean over polarisations. The first transition at that point whose mean Kane energy is 1 eV or more lies 1.47 eV higher.", "Direct absorption that is under 1 per μm, but can still matter in a thick piece, begins at the least direct gap of 1.34 eV.", "Some polarisation reaches 1 per μm at 1.73 eV, but from 1.83 to 2.01 eV none does, and only at 2.12 eV do they all. The first polarisation lies perpendicular to the bc plane and the last nearly perpendicular to the ab plane, 79° apart. In between, the strongest absorption falls back to 0.25 per μm, at 1.87 eV.", "Up to 8 eV, the mean ε₂, smoothed by 0.1 eV, has peaks of 8.7 at 3.6 eV, 7.3 at 4.7 eV and 7.6 at 5.7 eV.", "Light of 589 nm lies above the direct gap, so the index there is the real part of a complex one, which we haven't tested and which can change fast with the wavelength. The mean index rises by 0.3865 from 656 to 486 nm, for an Abbe number of 5.0, which doesn't count, since the crystal absorbs at or near those wavelengths.", "Sunlight (AM1.5G) offers 35.1 mA/cm² above the band gap of 1.34 eV, of which a film 500 nm thick on a mirror, with no reflection at its front, absorbs 18.0. With only the radiative loss of a perfect absorber with that gap, a film's efficiency would be 17.0%.", "A weaker band lies below the main absorption, and the onset at 1 per μm may be either's.", "The remaining notes are on the crystal's structure and ground state.", "The ground state's moments on protactinium are the spins alone, without the orbital moments that spin–orbit coupling brings. The real moments on protactinium, and their order, may be quite different, or they may vanish.", "The ground state's band edges weren't searched for again with spin–orbit coupling, so its gap with that may be too wide."]}, "run_times": {"this_property": ["HSE06 single point with band energies, 2 runs (18 atoms, 12 k-points, bands at 9 k-points, spin-polarised): 14 to 18 min each on 32 vCPUs (Intel Xeon).", "PBEsol+U single point, 2 runs (18 atoms, 4 k-points, spin-polarised): 12 s to 3.3 min each on 4 vCPUs (AMD EPYC).", "PBEsol+U search for the lowest filling of the orbitals (18 atoms, 4 k-points, spin-polarised, light settings): 1.9 min on 4 vCPUs (AMD EPYC).", "r²SCAN+rVV10 single point with independent-particle optics, with its SCF unconverged, 2 runs (18 atoms, 64 k-points, spin-polarised): 5.5 min (132 empty bands) and 11 min (1 k-point for the optics, 55 empty bands) on 16 vCPUs.", "r²SCAN+rVV10 single point with independent-particle optics, 2 runs (18 atoms, 64 k-points, spin-polarised): 17 min (1 k-point for the optics, 55 empty bands) and 66 min (132 empty bands, k·p interpolation between the k-points) on 32 vCPUs (Intel Xeon).", "Together these used 66 vCPU-hours."]}}